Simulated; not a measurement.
{"formula": "LaAgOTe", "space_group": "P4/nmm", "property": "point defect", "of": {"defect": "F on O's site"}, "method": {"name": "r²SCAN supercell at one k-point, searched from several starting structures in PBEsol, corrected for its size, and set against HSE06's band edges", "program": "VASP 6.6.1, with our DFT code for the band edges and the permittivity, and pydefect 0.10.1 for the correction"}, "notes": ["Charges from +1 to −1 were calculated, in a supercell of 48 atoms whose images lie 9.5 Å apart. There, at one mean-value k-point, away from Γ, VASP relaxed eleven defect structures with PBEsol, and then, with r²SCAN, the best at each charge that the defect held. A relaxation stops, often at its first step in the second functional, once it is predicted to gain under 4 meV more in the first or 8 meV in the second, and that gain is counted. One that runs out of steps may have up to 50 meV left. The size correction (after Kumagai and Oba) uses a static permittivity of 17 to 21 by axis.", "Only the nearest neighbours are listed, so longer bonds may be left out.", "The remaining notes are on the crystal's structure and ground state.", "r²SCAN puts Cu's and Ag's filled d levels too high, so such a compound's gap is typically 0.6 to 1.1 eV too narrow, and can close.", "With spin–orbit coupling a gap in r²SCAN is usually too narrow, so it needn't be nearer the real one than the gap without."], "caution": "Some of these results are doubtful; see the notes after them.", "structure": {"origin_choice": 2, "cell": {"a": 4.236, "c": 9.983}, "sites": [["Ag", "2a", 0.75, 0.25, 0], ["La", "2c", 0.25, 0.25, 0.3838], ["O", "2b", 0.75, 0.25, 0.5], ["Te", "2c", 0.25, 0.25, 0.802]], "relaxed_in": "r²SCAN", "starting_structure": "a calculated one, made by putting other elements into a structure from the Materials Project or the Crystallography Open Database and relaxing it with the learned potential PET-OMat"}, "values": {"host_band_gap_eV": 2.4, "stable_charges": null, "transition_levels": [{"charges": "+1/0", "above_valence_band_eV": null, "below_conduction_band_eV": null}], "formation_energy_with_fermi_level_at_valence_band_top_eV": {"+1": -0.67, "0": null}, "formation_energy_with_fermi_level_in_mid_gap_eV": 0.53, "growth_for_these_energies": {"favours_the_defect": "most", "chemical_potentials_from_elements_at_0_K_eV": {"F": -4.63, "O": -3.87}, "in_equilibrium_with": ["elemental Ag", "solid LaTeF from OQMD"]}}, "ground_state": {"method": "r²SCAN", "program": "our DFT code", "energy_above_hull_meV_per_atom": 0, "magnetic_order": "none"}, "notes_on_the_results": {"notes": ["Aligned by the mean electrostatic potential, HSE06's valence-band top lies 0.30 eV below r²SCAN's, and its conduction-band bottom 0.08 eV above r²SCAN's, whose gap is 2.01 eV with the supercell's settings. These values leave out spin–orbit coupling, which narrows the ground state's gap by 0.23 eV. Unless it is said below, a deep level stays put while those edges move, so its depth changes by that edge's shift.", "The level (+1/0) isn't settled: at a charge of 0, the search for a trapped electron found only one that has at most a quarter of its orbital on any one atom, and whose depth this method can't give. Whatever that state's energy, the charges +1 and −1 cross 2.10 eV above the valence-band top and 0.30 eV below the conduction-band bottom, so the donor level is at least that deep.", "At a charge of +1, it has 4 La at 2.53 Å and 4 O at 2.94 to 2.97 Å, where O had 4 La at 2.41 Å and 4 O at 3.00 Å. At a charge of −1, it has 4 La at 2.51 to 2.62 Å and 4 O at 2.87 to 2.98 Å, where O had 4 La at 2.41 Å and 4 O at 3.00 Å.", "Much of the conduction-band bottom lies on La, whose 4f levels r²SCAN misplaces, so the defect's levels are less sure than usual.", "These further numbers aren't settled. At a charge of 0 the search for a trapped electron found one that is bound by 0.23 eV, but only 13% of it lies on its leading atom. The distortion that traps the electron costs 0.79 eV, so that its light would peak at 1.37 eV.", "Whether a charge more negative than 0 is stable isn't known, since that turns on an energy that this method can't give.", "These numbers aren't settled, and are only for information. The charges that came out stable are +1 and −1. With the Fermi level at the valence-band top, the formation energy came out at 1.72 eV or less at a charge of 0 and 3.53 eV at −1. A bound isn't a run's energy, but that of the next charge with a weakly bound carrier added. Counted from the valence-band top, the runs put the level (+1/−1) at 2.10 eV.", "F₂ and O₂ are taken as no richer than at 1000 K and 1 bar, and all else is at 0 K. With the Fermi level less than 0.67 eV above the valence-band top its energy is below zero, so it would form until it had pushed the Fermi level back."], "on_the_method": {"known_error": "Twenty donors' levels were 0.15 eV from measured ones on average, but the seven deeper than 0.1 eV were 0.4 off and the worst 1.4; formation energies were 0.5 eV off for Schottky and Frenkel pairs, nearly all in halides, and a like calculation of neutral oxygen vacancies was 0.8 eV off."}}, "run_times": {"this_property": ["Our DFT code, r²SCAN single point (8 atoms, 64 k-points): 4 s on 4 vCPUs (AMD EPYC).", "Our DFT code, HSE06 single point with band energies (8 atoms, 64 k-points, bands at 2 k-points): 66 s on 16 vCPUs (Intel Xeon).", "Our DFT code, r²SCAN single point with band energies (8 atoms, 147 k-points, bands at 4 k-points): 6 s on 4 vCPUs (AMD EPYC).", "Our DFT code, r²SCAN DFPT Γ-point phonons, permittivity and Born charges with their ground state (8 atoms, 100 k-points, further k-points of its own for the field's response): 32 s on 16 vCPUs (AMD EPYC).", "pydefect, finite-size charge corrections, 13 runs: 2 to 4 s each on 4 vCPUs, summing to 36 s.", "Its runs, timed or not, include those on the perfect crystal, and any on an element, but not those behind its hull of competing phases."]}}